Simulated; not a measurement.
{"formula": "Zn2SnSb3", "space_group": "Cc", "property": "Bader charges", "method": {"name": "r²SCAN+rVV10, with Bader's analysis of the density", "program": "our DFT code", "known_error": "In our tests on over 100 crystals, our DFT code's and VASP's mean charges of an element differed by 0.01 e in the median, and by about 0.3 e at most, in perchlorates, where our DFT code's match a calculation with all the electrons."}, "notes": ["A Bader charge is not an oxidation state: in a salt it's usually smaller, and in an alloy it also counts how the atoms share the space.", "Our own script averages the atoms' charges, and gives any maximum of the density on a bond between two like atoms of a non-metal or metalloid to those atoms.", "Electrons between the atoms, as in an electride, count as an atom's unless the density has a maximum there.", "The values leave out spin–orbit coupling."], "values": {"mean_charges_e": {"Zn": 0.27, "Sn": 0.34, "Sb": -0.29}, "mean_basin_volumes_Å3": {"Zn": 19.0, "Sn": 29.9, "Sb": 36.5}}, "structure": {"cell": {"a": 7.597, "b": 13.102, "c": 7.553, "beta": 109.27}, "sites": [["Zn", "4a", 0, 0.0818, 0], ["Zn", "4a", 0.0128, 0.2482, 0.501], ["Sn", "4a", 0.0131, 0.4129, 0.0094], ["Sb", "4a", 0.3669, 0.0931, 0.1136], ["Sb", "4a", 0.3751, 0.2613, 0.6353], ["Sb", "4a", 0.4042, 0.4156, 0.1346]], "relaxed_in": "r²SCAN+rVV10", "starting_structure": "a calculated one from the Alexandria database"}, "ground_state": {"method": "r²SCAN+rVV10", "program": "our DFT code", "energy_above_hull_meV_per_atom": 44, "magnetic_order": "none"}, "run_times": {"this_property": ["Our DFT code, r²SCAN+rVV10 single point with Bader charges (12 atoms, 294 k-points): 40 s on 16 vCPUs (AMD EPYC)."]}}